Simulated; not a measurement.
{"material": "amorphous Hf₀.₅Y₀.₅O₁.₅N₀.₁₇ on 4H-SiC", "family": "amorphous insulators on GaN and silicon carbide", "design": {"channel": "4H-SiC", "host": "Y", "guest": "Hf", "share": 0.5, "nitrogen": 0.1}, "what": "one periodic stack of partly crystallised Hf₀.₅Y₀.₅O₁.₅N₀.₁₇ and 4H-SiC(0001), with two interfaces", "formula": "Hf17Y17C120H24N7O61Si120", "method": "Quenched from the melt with the learned potential PET-MAD, and partly relaxed in r²SCAN with the channel's inner planes held. The barriers use this stack's line-up, HSE06 edges for the channel, and dielectric-dependent PBE0 edges for the vibrating glass. The channel is two mirrored halves, whose backs are capped with hydrogen and face each other across a gap.", "check_against_measurements": {"summary": "Barriers for holes were compared with 18 photoemission values from three groups, mostly of simple oxides on GaN. A change of insulator within one group's values was 0.63 eV off, against 1.03 eV for predicting no change, but among the metal oxides alone it was hardly better than predicting no change. Barriers for electrons failed the same check (1.6 eV off, no better than no change), and oxynitrides, the interface's own dipole and the other properties are unchecked.", "properties": {"barrier for holes": {"bar": "missed, with an error in a change of 0.63 eV, where 0.5 was allowed and predicting no change gives 1.03", "least_change_taken_as_resolved": "0.65 eV"}}, "failed": {"barrier for electrons": "an error in a change of 1.63 eV, against a bar of 0.50 and 1.60 for predicting no change"}}, "known_limit": "Against 12 measured cases on GaN and SiC, ten of this method's conduction edges were within about 0.8 eV, as often high as low. MgO's was about 3 eV too low, and that of an oxide of Al and Ti 1.5 eV too high. So a change in the barrier for electrons between insulators was no better than predicting none.", "caveats": ["By our own rule, a cell is partly crystallised if its cations' strongest Bragg peak is over half a perfect crystal's. Glassy ones have 0.15 to 0.4 of it, and some lie between.", "The hybrid's gaps of these glasses can miss those of real films by about 2 eV either way. Silica's is 9.9 eV against a measured 8.9 (Afanas'ev and Stesmans, 2000), and MgO's barriers on GaN are 2.3 eV for holes and 0.1 for electrons, against a measured 1.2 and 2.8 (Supardan and colleagues, 2019)."], "against_photoemission": "This very pair wasn't compared. In the check's Al₂Hf₂O₇ on 4H-SiC, the insulator's conduction edge over the channel's valence edge is 0.24 eV below one group's measured value, and the barrier for holes is 1.01 eV above one group's measured value. In the check's HfO₂ on 4H-SiC, the insulator's conduction edge over the channel's valence edge is 0.23 eV above one group's measured value, and the barrier for holes is 0.57 eV above one group's measured value. Nitrogen moves the valence edge, and this design may miss by another amount.", "quench_ps": 13.8, "partly_crystallised": true, "strongest_bragg_peak_of_the_cations": 0.54, "barriers_ev": {"electrons": 1.138, "holes": 0.717}, "r2scan_gap_at_one_k_point_ev": 1.178, "largest_force_left_ev_angstrom": 0.074, "structure_from_learned_potential": {"lattice_angstrom": [[9.228, 5.328, 0.0], [-9.228, 5.328, 0.0], [0.0, 0.0, 44.211]], "sites_fractional": [["Si", 0.9963, 0.4916, 0.6215], ["Si", 0.1708, 0.8357, 0.6219], ["Si", 0.9962, 0.9974, 0.62], ["Si", 0.1593, 0.3289, 0.6202], ["Si", 0.332, 0.6652, 0.6122], ["Si", 0.3287, 0.1687, 0.6214], ["Si", 0.5029, 0.5029, 0.6204], ["Si", 0.6671, 0.8328, 0.618], ["Si", 0.5023, 0.0041, 0.6217], ["Si", 0.664, 0.3324, 0.6209], ["Si", 0.8336, 0.6672, 0.6199], ["Si", 0.8325, 0.1644, 0.6203], ["C", 0.1634, 0.6636, 0.6072], ["C", 0.3353, 0.003, 0.6071], ["C", 0.1638, 0.1661, 0.6058], ["C", 0.3321, 0.4974, 0.6064], ["C", 0.4987, 0.8348, 0.6061], ["C", 0.498, 0.3342, 0.6066], ["C", 0.667, 0.6666, 0.6051], ["C", 0.8309, 0.9989, 0.6049], ["C", 0.6665, 0.1669, 0.6063], ["C", 0.8334, 0.499, 0.6069], ["C", 0.0021, 0.8319, 0.6063], ["C", 0.9969, 0.3306, 0.6053], ["Si", 0.165, 0.666, 0.5627], ["Si", 0.3338, 0.0014, 0.5637], ["Si", 0.166, 0.1663, 0.5632], ["Si", 0.3331, 0.4987, 0.5623], ["Si", 0.5002, 0.8346, 0.5622], ["Si", 0.4997, 0.3333, 0.5634], ["Si", 0.6673, 0.6665, 0.5626], ["Si", 0.8334, 0.0002, 0.5626], ["Si", 0.6665, 0.167, 0.5633], ["Si", 0.8332, 0.4995, 0.5635], ["Si", 0.0006, 0.8333, 0.5634], ["Si", 0.9987, 0.3323, 0.5629], ["C", 0.1667, 0.5, 0.5488], ["C", 0.3333, 0.8333, 0.5488], ["C", 0.1667, 1.0, 0.5488], ["C", 0.3333, 0.3333, 0.5488], ["C", 0.5, 0.6667, 0.5488], ["C", 0.5, 0.1667, 0.5488], ["C", 0.6667, 0.5, 0.5488], ["C", 0.8333, 0.8333, 0.5488], ["C", 0.6667, 1.0, 0.5488], ["C", 0.8333, 0.3333, 0.5488], ["C", 0.0, 0.6667, 0.5488], ["C", 0.0, 0.1667, 0.5488], ["Si", 0.1667, 0.5, 0.5059], ["Si", 0.3333, 0.8333, 0.5059], ["Si", 0.1667, 1.0, 0.5059], ["Si", 0.3333, 0.3333, 0.5059], ["Si", 0.5, 0.6667, 0.5059], ["Si", 0.5, 0.1667, 0.5059], ["Si", 0.6667, 0.5, 0.5059], ["Si", 0.8333, 0.8333, 0.5059], ["Si", 0.6667, 1.0, 0.5059], ["Si", 0.8333, 0.3333, 0.5059], ["Si", 0.0, 0.6667, 0.5059], ["Si", 0.0, 0.1667, 0.5059], ["C", 0.1667, 0.6667, 0.4917], ["C", 0.3333, 0.0, 0.4917], ["C", 0.1667, 0.1667, 0.4917], ["C", 0.3333, 0.5, 0.4917], ["C", 0.5, 0.8333, 0.4917], ["C", 0.5, 0.3333, 0.4917], ["C", 0.6667, 0.6667, 0.4917], ["C", 0.8333, 0.0, 0.4917], ["C", 0.6667, 0.1667, 0.4917], ["C", 0.8333, 0.5, 0.4917], ["C", 0.0, 0.8333, 0.4917], ["C", 0.0, 0.3333, 0.4917], ["Si", 0.1667, 0.6667, 0.449], ["Si", 0.3333, 0.0, 0.449], ["Si", 0.1667, 0.1667, 0.449], ["Si", 0.3333, 0.5, 0.449], ["Si", 0.5, 0.8333, 0.449], ["Si", 0.5, 0.3333, 0.449], ["Si", 0.6667, 0.6667, 0.449], ["Si", 0.8333, 0.0, 0.449], ["Si", 0.6667, 0.1667, 0.449], ["Si", 0.8333, 0.5, 0.449], ["Si", 0.0, 0.8333, 0.449], ["Si", 0.0, 0.3333, 0.449], ["C", 1.0, 0.5, 0.4349], ["C", 0.1667, 0.8333, 0.4349], ["C", 0.0, 0.0, 0.4349], ["C", 0.1667, 0.3333, 0.4349], ["C", 0.3333, 0.6667, 0.4349], ["C", 0.3333, 0.1667, 0.4349], ["C", 0.5, 0.5, 0.4349], ["C", 0.6667, 0.8333, 0.4349], ["C", 0.5, 1.0, 0.4349], ["C", 0.6667, 0.3333, 0.4349], ["C", 0.8333, 0.6667, 0.4349], ["C", 0.8333, 0.1667, 0.4349], ["Si", 1.0, 0.5, 0.392], ["Si", 0.1667, 0.8333, 0.392], ["Si", 0.0, 0.0, 0.392], ["Si", 0.1667, 0.3333, 0.392], ["Si", 0.3333, 0.6667, 0.392], ["Si", 0.3333, 0.1667, 0.392], ["Si", 0.5, 0.5, 0.392], ["Si", 0.6667, 0.8333, 0.392], ["Si", 0.5, 1.0, 0.392], ["Si", 0.6667, 0.3333, 0.392], ["Si", 0.8333, 0.6667, 0.392], ["Si", 0.8333, 0.1667, 0.392], ["C", 0.1667, 0.6667, 0.3778], ["C", 0.3333, 0.0, 0.3778], ["C", 0.1667, 0.1667, 0.3778], ["C", 0.3333, 0.5, 0.3778], ["C", 0.5, 0.8333, 0.3778], ["C", 0.5, 0.3333, 0.3778], ["C", 0.6667, 0.6667, 0.3778], ["C", 0.8333, 0.0, 0.3778], ["C", 0.6667, 0.1667, 0.3778], ["C", 0.8333, 0.5, 0.3778], ["C", 0.0, 0.8333, 0.3778], ["C", 0.0, 0.3333, 0.3778], ["H", 0.1667, 0.6667, 0.3536], ["H", 0.3333, 0.0, 0.3536], ["H", 0.1667, 0.1667, 0.3536], ["H", 0.3333, 0.5, 0.3536], ["H", 0.5, 0.8333, 0.3536], ["H", 0.5, 0.3333, 0.3536], ["H", 0.6667, 0.6667, 0.3536], ["H", 0.8333, 0.0, 0.3536], ["H", 0.6667, 0.1667, 0.3536], ["H", 0.8333, 0.5, 0.3536], ["H", 0.0, 0.8333, 0.3536], ["H", 0.0, 0.3333, 0.3536], ["Si", 0.0016, 0.5093, 0.9999], ["Si", 0.1655, 0.8407, 0.0001], ["Si", 0.0005, 0.0028, 0.0002], ["Si", 0.1661, 0.3411, 0.9976], ["Si", 0.3363, 0.6711, 0.9989], ["Si", 0.3345, 0.1718, 0.0028], ["Si", 0.5003, 0.5054, 0.9968], ["Si", 0.6671, 0.8418, 0.9987], ["Si", 0.4978, 0.0034, 0.0005], ["Si", 0.6691, 0.3379, 0.9992], ["Si", 0.8318, 0.6694, 0.9991], ["Si", 0.8337, 0.1713, 0.9995], ["C", 0.1707, 0.6742, 0.0139], ["C", 0.3335, 0.0049, 0.0151], ["C", 0.1665, 0.1729, 0.0134], ["C", 0.3343, 0.503, 0.013], ["C", 0.5007, 0.8375, 0.0142], ["C", 0.5021, 0.3402, 0.0132], ["C", 0.6651, 0.6714, 0.0126], ["C", 0.8342, 0.0043, 0.0141], ["C", 0.6661, 0.17, 0.014], ["C", 0.8328, 0.5045, 0.0144], ["C", 0.9974, 0.8351, 0.0146], ["C", 0.0006, 0.3385, 0.0136], ["Si", 0.1676, 0.6679, 0.0565], ["Si", 0.3334, 0.0006, 0.0575], ["Si", 0.1667, 0.1681, 0.0568], ["Si", 0.3335, 0.5005, 0.0561], ["Si", 0.5002, 0.8337, 0.0567], ["Si", 0.5005, 0.3349, 0.0566], ["Si", 0.666, 0.6674, 0.056], ["Si", 0.8331, 0.0004, 0.0567], ["Si", 0.6669, 0.1674, 0.0567], ["Si", 0.8333, 0.5008, 0.0568], ["Si", 0.999, 0.8329, 0.0569], ["Si", 0.0003, 0.3342, 0.0564], ["C", 0.1667, 0.5, 0.0711], ["C", 0.3333, 0.8333, 0.0711], ["C", 0.1667, 1.0, 0.0711], ["C", 0.3333, 0.3333, 0.0711], ["C", 0.5, 0.6667, 0.0711], ["C", 0.5, 0.1667, 0.0711], ["C", 0.6667, 0.5, 0.0711], ["C", 0.8333, 0.8333, 0.0711], ["C", 0.6667, 1.0, 0.0711], ["C", 0.8333, 0.3333, 0.0711], ["C", 0.0, 0.6667, 0.0711], ["C", 0.0, 0.1667, 0.0711], ["Si", 0.1667, 0.5, 0.1139], ["Si", 0.3333, 0.8333, 0.1139], ["Si", 0.1667, 1.0, 0.1139], ["Si", 0.3333, 0.3333, 0.1139], ["Si", 0.5, 0.6667, 0.1139], ["Si", 0.5, 0.1667, 0.1139], ["Si", 0.6667, 0.5, 0.1139], ["Si", 0.8333, 0.8333, 0.1139], ["Si", 0.6667, 1.0, 0.1139], ["Si", 0.8333, 0.3333, 0.1139], ["Si", 0.0, 0.6667, 0.1139], ["Si", 0.0, 0.1667, 0.1139], ["C", 0.1667, 0.6667, 0.1282], ["C", 0.3333, 0.0, 0.1282], ["C", 0.1667, 0.1667, 0.1282], ["C", 0.3333, 0.5, 0.1282], ["C", 0.5, 0.8333, 0.1282], ["C", 0.5, 0.3333, 0.1282], ["C", 0.6667, 0.6667, 0.1282], ["C", 0.8333, 0.0, 0.1282], ["C", 0.6667, 0.1667, 0.1282], ["C", 0.8333, 0.5, 0.1282], ["C", 0.0, 0.8333, 0.1282], ["C", 0.0, 0.3333, 0.1282], ["Si", 0.1667, 0.6667, 0.1709], ["Si", 0.3333, 0.0, 0.1709], ["Si", 0.1667, 0.1667, 0.1709], ["Si", 0.3333, 0.5, 0.1709], ["Si", 0.5, 0.8333, 0.1709], ["Si", 0.5, 0.3333, 0.1709], ["Si", 0.6667, 0.6667, 0.1709], ["Si", 0.8333, 0.0, 0.1709], ["Si", 0.6667, 0.1667, 0.1709], ["Si", 0.8333, 0.5, 0.1709], ["Si", 0.0, 0.8333, 0.1709], ["Si", 0.0, 0.3333, 0.1709], ["C", 1.0, 0.5, 0.185], ["C", 0.1667, 0.8333, 0.185], ["C", 0.0, 0.0, 0.185], ["C", 0.1667, 0.3333, 0.185], ["C", 0.3333, 0.6667, 0.185], ["C", 0.3333, 0.1667, 0.185], ["C", 0.5, 0.5, 0.185], ["C", 0.6667, 0.8333, 0.185], ["C", 0.5, 1.0, 0.185], ["C", 0.6667, 0.3333, 0.185], ["C", 0.8333, 0.6667, 0.185], ["C", 0.8333, 0.1667, 0.185], ["Si", 1.0, 0.5, 0.2278], ["Si", 0.1667, 0.8333, 0.2278], ["Si", 0.0, 0.0, 0.2278], ["Si", 0.1667, 0.3333, 0.2278], ["Si", 0.3333, 0.6667, 0.2278], ["Si", 0.3333, 0.1667, 0.2278], ["Si", 0.5, 0.5, 0.2278], ["Si", 0.6667, 0.8333, 0.2278], ["Si", 0.5, 1.0, 0.2278], ["Si", 0.6667, 0.3333, 0.2278], ["Si", 0.8333, 0.6667, 0.2278], ["Si", 0.8333, 0.1667, 0.2278], ["C", 0.1667, 0.6667, 0.2421], ["C", 0.3333, 0.0, 0.2421], ["C", 0.1667, 0.1667, 0.2421], ["C", 0.3333, 0.5, 0.2421], ["C", 0.5, 0.8333, 0.2421], ["C", 0.5, 0.3333, 0.2421], ["C", 0.6667, 0.6667, 0.2421], ["C", 0.8333, 0.0, 0.2421], ["C", 0.6667, 0.1667, 0.2421], ["C", 0.8333, 0.5, 0.2421], ["C", 0.0, 0.8333, 0.2421], ["C", 0.0, 0.3333, 0.2421], ["H", 0.1667, 0.6667, 0.2663], ["H", 0.3333, 0.0, 0.2663], ["H", 0.1667, 0.1667, 0.2663], ["H", 0.3333, 0.5, 0.2663], ["H", 0.5, 0.8333, 0.2663], ["H", 0.5, 0.3333, 0.2663], ["H", 0.6667, 0.6667, 0.2663], ["H", 0.8333, 0.0, 0.2663], ["H", 0.6667, 0.1667, 0.2663], ["H", 0.8333, 0.5, 0.2663], ["H", 0.0, 0.8333, 0.2663], ["H", 0.0, 0.3333, 0.2663], ["O", 0.9422, 0.0705, 0.8366], ["O", 0.5282, 0.2169, 0.8475], ["Hf", 0.091, 0.0188, 0.8209], ["Hf", 0.572, 0.4439, 0.7454], ["O", 0.4636, 0.2961, 0.7801], ["Hf", 0.7152, 0.2961, 0.8755], ["O", 0.5001, 0.5066, 0.9592], ["O", 0.8529, 0.4612, 0.9064], ["O", 0.9318, 0.2342, 0.7721], ["N", 0.476, 0.9354, 0.9023], ["O", 0.5108, 0.5888, 0.7162], ["O", 0.6397, 0.3077, 0.7216], ["O", 0.7415, 0.9285, 0.7704], ["O", 0.6583, 0.3312, 0.6579], ["Y", 0.8361, 0.4952, 0.6889], ["O", 0.0032, 0.5242, 0.9639], ["O", 0.6578, 0.8288, 0.6551], ["O", 0.5058, 0.5208, 0.6575], ["O", 0.4967, 0.8647, 0.7151], ["O", 0.1737, 0.7108, 0.7563], ["Y", 0.4739, 0.1609, 0.6895], ["Hf", 0.5292, 0.8121, 0.8739], ["O", 0.6468, 0.7919, 0.8368], ["Hf", 0.4962, 0.6252, 0.8129], ["Hf", 0.7142, 0.4942, 0.9293], ["O", 0.017, 0.3289, 0.8775], ["O", 0.0964, 0.1097, 0.7805], ["O", 0.577, 0.355, 0.8975], ["Hf", 0.6285, 0.3407, 0.8093], ["O", 1.0, 0.0512, 0.9051], ["Y", 0.2713, 0.7991, 0.9309], ["O", 0.4876, 0.9945, 0.9636], ["O", 0.0194, 0.9211, 0.7397], ["O", 0.7227, 0.1203, 0.8531], ["O", 0.8183, 0.6622, 0.6573], ["Y", 0.2422, 0.7382, 0.7069], ["Y", 0.4019, 0.3559, 0.8655], ["O", 0.5208, 0.0089, 0.6591], ["O", 0.8258, 0.1697, 0.9628], ["O", 0.1887, 0.5663, 0.9121], ["Y", 0.3218, 0.3962, 0.6921], ["O", 0.7204, 0.9224, 0.9004], ["Hf", 0.6417, 0.0144, 0.9331], ["Hf", 0.5783, 0.7757, 0.7453], ["O", 0.9854, 0.9885, 0.6558], ["N", 0.2012, 0.4963, 0.7124], ["Hf", 0.9295, 0.056, 0.7436], ["O", 0.2204, 0.9482, 0.904], ["Hf", 0.7761, 0.2723, 0.7483], ["Y", 0.771, 0.0722, 0.8084], ["Y", 0.7917, 0.6574, 0.8522], ["O", 0.7732, 0.6703, 0.9008], ["Y", 0.9802, 0.3727, 0.9302], ["Y", 0.8408, 0.8529, 0.9308], ["Hf", 0.2723, 0.7755, 0.8007], ["O", 0.5743, 0.6081, 0.7722], ["Y", 0.0909, 0.9383, 0.6906], ["N", 0.7567, 0.8703, 0.7122], ["Hf", 0.6782, 0.6887, 0.6863], ["N", 0.8056, 0.1507, 0.7167], ["O", 0.8204, 0.6674, 0.9619], ["O", 0.6642, 0.1889, 0.7896], ["O", 0.796, 0.4462, 0.8425], ["O", 0.1518, 0.3352, 0.6567], ["O", 0.7743, 0.1896, 0.9083], ["O", 0.17, 0.864, 0.9642], ["O", 0.9924, 0.4741, 0.6586], ["O", 0.7491, 0.597, 0.7189], ["Hf", 0.0076, 0.3241, 0.6935], ["O", 0.3218, 0.1759, 0.6586], ["O", 0.9695, 0.809, 0.8265], ["O", 0.6703, 0.3476, 0.9627], ["O", 0.0069, 0.0035, 0.9637], ["O", 0.0788, 0.1888, 0.7119], ["O", 0.3476, 0.6713, 0.962], ["O", 0.1886, 0.8379, 0.6581], ["O", 0.7522, 0.474, 0.7733], ["O", 0.0257, 0.7146, 0.7046], ["O", 0.5846, 0.5037, 0.8299], ["O", 0.2491, 0.9573, 0.7998], ["Hf", 0.6831, 0.9901, 0.6878], ["Y", 0.119, 0.4713, 0.7613], ["N", 0.4389, 0.6069, 0.8879], ["O", 0.1276, 0.5737, 0.8097], ["O", 0.3151, 0.4653, 0.8306], ["Y", 0.2738, 0.0969, 0.7577], ["Hf", 0.894, 0.1168, 0.8776], ["Hf", 0.3446, 0.514, 0.9285], ["O", 0.1663, 0.3501, 0.9604], ["O", 0.3913, 0.2869, 0.7229], ["O", 0.2416, 0.1282, 0.8514], ["N", 0.3591, 0.792, 0.8439], ["Y", 0.355, 0.9962, 0.8645], ["O", 0.294, 0.3209, 0.9098], ["O", 0.2984, 0.9899, 0.7158], ["O", 0.4291, 0.7396, 0.7815], ["Y", 0.951, 0.6859, 0.7507], ["Y", 0.1929, 0.104, 0.9302], ["Y", 0.1919, 0.5364, 0.8586], ["N", 0.9408, 0.4451, 0.7293], ["O", 0.8353, 0.1592, 0.6574], ["O", 0.673, 0.8627, 0.9613]]}, "structure_after_r2scan": {"lattice_angstrom": [[9.228, 5.328, 0.0], [-9.228, 5.328, 0.0], [0.0, 0.0, 44.211]], "sites_fractional": [["Si", 0.9972, 0.4892, 0.6214], ["Si", 0.1707, 0.8329, 0.6217], ["Si", 0.9971, 0.995, 0.6205], ["Si", 0.1592, 0.3259, 0.6202], ["Si", 0.332, 0.6631, 0.6122], ["Si", 0.3291, 0.1658, 0.6213], ["Si", 0.5023, 0.4998, 0.6204], ["Si", 0.6674, 0.8291, 0.6184], ["Si", 0.5022, 0.0004, 0.6217], ["Si", 0.6635, 0.3293, 0.621], ["Si", 0.8342, 0.6643, 0.6201], ["Si", 0.8323, 0.1616, 0.6207], ["C", 0.1636, 0.6615, 0.6067], ["C", 0.3355, 0.0004, 0.607], ["C", 0.1641, 0.1636, 0.6058], ["C", 0.3317, 0.4953, 0.6063], ["C", 0.4994, 0.832, 0.6059], ["C", 0.498, 0.3317, 0.6064], ["C", 0.6673, 0.6638, 0.6052], ["C", 0.8312, 0.9964, 0.6053], ["C", 0.6665, 0.1644, 0.6063], ["C", 0.8334, 0.4965, 0.6069], ["C", 0.0019, 0.8297, 0.6062], ["C", 0.9971, 0.328, 0.6053], ["Si", 0.1651, 0.6656, 0.5626], ["Si", 0.334, 0.0011, 0.5638], ["Si", 0.1658, 0.1657, 0.5634], ["Si", 0.3329, 0.4983, 0.5624], ["Si", 0.5003, 0.8342, 0.5622], ["Si", 0.4998, 0.3329, 0.5636], ["Si", 0.6675, 0.666, 0.5628], ["Si", 0.8335, 0.9996, 0.563], ["Si", 0.6665, 0.1665, 0.5636], ["Si", 0.8332, 0.4989, 0.5637], ["Si", 0.0006, 0.833, 0.5636], ["Si", 0.9985, 0.3316, 0.5631], ["C", 0.1667, 0.5, 0.5488], ["C", 0.3333, 0.8333, 0.5488], ["C", 0.1667, 1.0, 0.5488], ["C", 0.3333, 0.3333, 0.5488], ["C", 0.5, 0.6667, 0.5488], ["C", 0.5, 0.1667, 0.5488], ["C", 0.6667, 0.5, 0.5488], ["C", 0.8333, 0.8333, 0.5488], ["C", 0.6667, 1.0, 0.5488], ["C", 0.8333, 0.3333, 0.5488], ["C", 0.0, 0.6667, 0.5488], ["C", 0.0, 0.1667, 0.5488], ["Si", 0.1667, 0.5, 0.5059], ["Si", 0.3333, 0.8333, 0.5059], ["Si", 0.1667, 1.0, 0.5059], ["Si", 0.3333, 0.3333, 0.5059], ["Si", 0.5, 0.6667, 0.5059], ["Si", 0.5, 0.1667, 0.5059], ["Si", 0.6667, 0.5, 0.5059], ["Si", 0.8333, 0.8333, 0.5059], ["Si", 0.6667, 1.0, 0.5059], ["Si", 0.8333, 0.3333, 0.5059], ["Si", 0.0, 0.6667, 0.5059], ["Si", 0.0, 0.1667, 0.5059], ["C", 0.1667, 0.6667, 0.4917], ["C", 0.3333, 0.0, 0.4917], ["C", 0.1667, 0.1667, 0.4917], ["C", 0.3333, 0.5, 0.4917], ["C", 0.5, 0.8333, 0.4917], ["C", 0.5, 0.3333, 0.4917], ["C", 0.6667, 0.6667, 0.4917], ["C", 0.8333, 0.0, 0.4917], ["C", 0.6667, 0.1667, 0.4917], ["C", 0.8333, 0.5, 0.4917], ["C", 0.0, 0.8333, 0.4917], ["C", 0.0, 0.3333, 0.4917], ["Si", 0.1667, 0.6667, 0.449], ["Si", 0.3333, 0.0, 0.449], ["Si", 0.1667, 0.1667, 0.449], ["Si", 0.3333, 0.5, 0.449], ["Si", 0.5, 0.8333, 0.449], ["Si", 0.5, 0.3333, 0.449], ["Si", 0.6667, 0.6667, 0.449], ["Si", 0.8333, 0.0, 0.449], ["Si", 0.6667, 0.1667, 0.449], ["Si", 0.8333, 0.5, 0.449], ["Si", 0.0, 0.8333, 0.449], ["Si", 0.0, 0.3333, 0.449], ["C", 1.0, 0.5, 0.4349], ["C", 0.1667, 0.8333, 0.4349], ["C", 0.0, 0.0, 0.4349], ["C", 0.1667, 0.3333, 0.4349], ["C", 0.3333, 0.6667, 0.4349], ["C", 0.3333, 0.1667, 0.4349], ["C", 0.5, 0.5, 0.4349], ["C", 0.6667, 0.8333, 0.4349], ["C", 0.5, 1.0, 0.4349], ["C", 0.6667, 0.3333, 0.4349], ["C", 0.8333, 0.6667, 0.4349], ["C", 0.8333, 0.1667, 0.4349], ["Si", 1.0, 0.5, 0.392], ["Si", 0.1667, 0.8333, 0.392], ["Si", 0.0, 0.0, 0.392], ["Si", 0.1667, 0.3333, 0.392], ["Si", 0.3333, 0.6667, 0.392], ["Si", 0.3333, 0.1667, 0.392], ["Si", 0.5, 0.5, 0.392], ["Si", 0.6667, 0.8333, 0.392], ["Si", 0.5, 1.0, 0.392], ["Si", 0.6667, 0.3333, 0.392], ["Si", 0.8333, 0.6667, 0.392], ["Si", 0.8333, 0.1667, 0.392], ["C", 0.1667, 0.6667, 0.3778], ["C", 0.3333, 0.0, 0.3778], ["C", 0.1667, 0.1667, 0.3778], ["C", 0.3333, 0.5, 0.3778], ["C", 0.5, 0.8333, 0.3778], ["C", 0.5, 0.3333, 0.3778], ["C", 0.6667, 0.6667, 0.3778], ["C", 0.8333, 0.0, 0.3778], ["C", 0.6667, 0.1667, 0.3778], ["C", 0.8333, 0.5, 0.3778], ["C", 0.0, 0.8333, 0.3778], ["C", 0.0, 0.3333, 0.3778], ["H", 0.1667, 0.6667, 0.3536], ["H", 0.3333, 0.0, 0.3536], ["H", 0.1667, 0.1667, 0.3536], ["H", 0.3333, 0.5, 0.3536], ["H", 0.5, 0.8333, 0.3536], ["H", 0.5, 0.3333, 0.3536], ["H", 0.6667, 0.6667, 0.3536], ["H", 0.8333, 0.0, 0.3536], ["H", 0.6667, 0.1667, 0.3536], ["H", 0.8333, 0.5, 0.3536], ["H", 0.0, 0.8333, 0.3536], ["H", 0.0, 0.3333, 0.3536], ["Si", 0.0009, 0.5069, 0.999], ["Si", 0.1657, 0.8394, 0.9993], ["Si", 0.9989, 0.9989, 0.9995], ["Si", 0.1658, 0.34, 0.998], ["Si", 0.3363, 0.6686, 0.9987], ["Si", 0.3351, 0.1702, 0.0084], ["Si", 0.4994, 0.5042, 0.9975], ["Si", 0.6667, 0.8389, 0.9992], ["Si", 0.5005, 0.0025, 0.0005], ["Si", 0.6698, 0.3348, 0.9994], ["Si", 0.831, 0.6656, 0.9992], ["Si", 0.833, 0.1682, 0.9995], ["C", 0.17, 0.6726, 0.0131], ["C", 0.3339, 0.0027, 0.015], ["C", 0.1663, 0.1703, 0.0129], ["C", 0.3336, 0.5011, 0.0135], ["C", 0.5002, 0.8356, 0.0141], ["C", 0.5025, 0.3383, 0.0134], ["C", 0.6653, 0.6693, 0.0129], ["C", 0.8349, 0.0023, 0.014], ["C", 0.6667, 0.1684, 0.0143], ["C", 0.8329, 0.502, 0.0143], ["C", 0.9979, 0.8331, 0.014], ["C", 0.9999, 0.3368, 0.0134], ["Si", 0.167, 0.6675, 0.0561], ["Si", 0.3335, 0.9995, 0.0579], ["Si", 0.1658, 0.1673, 0.0573], ["Si", 0.3333, 0.5006, 0.0562], ["Si", 0.5003, 0.8334, 0.0566], ["Si", 0.5012, 0.335, 0.0574], ["Si", 0.666, 0.6674, 0.0561], ["Si", 0.8331, 0.9997, 0.0565], ["Si", 0.6674, 0.1671, 0.0567], ["Si", 0.8337, 0.5002, 0.0566], ["Si", 0.9986, 0.832, 0.0566], ["Si", 0.0001, 0.3344, 0.0562], ["C", 0.1667, 0.5, 0.0711], ["C", 0.3333, 0.8333, 0.0711], ["C", 0.1667, 1.0, 0.0711], ["C", 0.3333, 0.3333, 0.0711], ["C", 0.5, 0.6667, 0.0711], ["C", 0.5, 0.1667, 0.0711], ["C", 0.6667, 0.5, 0.0711], ["C", 0.8333, 0.8333, 0.0711], ["C", 0.6667, 1.0, 0.0711], ["C", 0.8333, 0.3333, 0.0711], ["C", 0.0, 0.6667, 0.0711], ["C", 0.0, 0.1667, 0.0711], ["Si", 0.1667, 0.5, 0.1139], ["Si", 0.3333, 0.8333, 0.1139], ["Si", 0.1667, 1.0, 0.1139], ["Si", 0.3333, 0.3333, 0.1139], ["Si", 0.5, 0.6667, 0.1139], ["Si", 0.5, 0.1667, 0.1139], ["Si", 0.6667, 0.5, 0.1139], ["Si", 0.8333, 0.8333, 0.1139], ["Si", 0.6667, 1.0, 0.1139], ["Si", 0.8333, 0.3333, 0.1139], ["Si", 0.0, 0.6667, 0.1139], ["Si", 0.0, 0.1667, 0.1139], ["C", 0.1667, 0.6667, 0.1282], ["C", 0.3333, 0.0, 0.1282], ["C", 0.1667, 0.1667, 0.1282], ["C", 0.3333, 0.5, 0.1282], ["C", 0.5, 0.8333, 0.1282], ["C", 0.5, 0.3333, 0.1282], ["C", 0.6667, 0.6667, 0.1282], ["C", 0.8333, 0.0, 0.1282], ["C", 0.6667, 0.1667, 0.1282], ["C", 0.8333, 0.5, 0.1282], ["C", 0.0, 0.8333, 0.1282], ["C", 0.0, 0.3333, 0.1282], ["Si", 0.1667, 0.6667, 0.1709], ["Si", 0.3333, 0.0, 0.1709], ["Si", 0.1667, 0.1667, 0.1709], ["Si", 0.3333, 0.5, 0.1709], ["Si", 0.5, 0.8333, 0.1709], ["Si", 0.5, 0.3333, 0.1709], ["Si", 0.6667, 0.6667, 0.1709], ["Si", 0.8333, 0.0, 0.1709], ["Si", 0.6667, 0.1667, 0.1709], ["Si", 0.8333, 0.5, 0.1709], ["Si", 0.0, 0.8333, 0.1709], ["Si", 0.0, 0.3333, 0.1709], ["C", 1.0, 0.5, 0.185], ["C", 0.1667, 0.8333, 0.185], ["C", 0.0, 0.0, 0.185], ["C", 0.1667, 0.3333, 0.185], ["C", 0.3333, 0.6667, 0.185], ["C", 0.3333, 0.1667, 0.185], ["C", 0.5, 0.5, 0.185], ["C", 0.6667, 0.8333, 0.185], ["C", 0.5, 1.0, 0.185], ["C", 0.6667, 0.3333, 0.185], ["C", 0.8333, 0.6667, 0.185], ["C", 0.8333, 0.1667, 0.185], ["Si", 1.0, 0.5, 0.2278], ["Si", 0.1667, 0.8333, 0.2278], ["Si", 0.0, 0.0, 0.2278], ["Si", 0.1667, 0.3333, 0.2278], ["Si", 0.3333, 0.6667, 0.2278], ["Si", 0.3333, 0.1667, 0.2278], ["Si", 0.5, 0.5, 0.2278], ["Si", 0.6667, 0.8333, 0.2278], ["Si", 0.5, 1.0, 0.2278], ["Si", 0.6667, 0.3333, 0.2278], ["Si", 0.8333, 0.6667, 0.2278], ["Si", 0.8333, 0.1667, 0.2278], ["C", 0.1667, 0.6667, 0.2421], ["C", 0.3333, 0.0, 0.2421], ["C", 0.1667, 0.1667, 0.2421], ["C", 0.3333, 0.5, 0.2421], ["C", 0.5, 0.8333, 0.2421], ["C", 0.5, 0.3333, 0.2421], ["C", 0.6667, 0.6667, 0.2421], ["C", 0.8333, 0.0, 0.2421], ["C", 0.6667, 0.1667, 0.2421], ["C", 0.8333, 0.5, 0.2421], ["C", 0.0, 0.8333, 0.2421], ["C", 0.0, 0.3333, 0.2421], ["H", 0.1667, 0.6667, 0.2663], ["H", 0.3333, 0.0, 0.2663], ["H", 0.1667, 0.1667, 0.2663], ["H", 0.3333, 0.5, 0.2663], ["H", 0.5, 0.8333, 0.2663], ["H", 0.5, 0.3333, 0.2663], ["H", 0.6667, 0.6667, 0.2663], ["H", 0.8333, 0.0, 0.2663], ["H", 0.6667, 0.1667, 0.2663], ["H", 0.8333, 0.5, 0.2663], ["H", 0.0, 0.8333, 0.2663], ["H", 0.0, 0.3333, 0.2663], ["O", 0.943, 0.0522, 0.8371], ["O", 0.5299, 0.201, 0.8479], ["Hf", 0.0942, 0.0035, 0.8219], ["Hf", 0.5727, 0.429, 0.7456], ["O", 0.4644, 0.2803, 0.7802], ["Hf", 0.7183, 0.2824, 0.8748], ["O", 0.4962, 0.5004, 0.9604], ["O", 0.862, 0.4485, 0.9054], ["O", 0.9358, 0.2218, 0.7719], ["N", 0.4663, 0.9073, 0.9028], ["O", 0.5124, 0.5752, 0.7167], ["O", 0.6411, 0.2942, 0.7213], ["O", 0.7425, 0.9154, 0.7707], ["O", 0.6562, 0.3253, 0.6578], ["Y", 0.8377, 0.4845, 0.6888], ["O", 0.0015, 0.5185, 0.9627], ["O", 0.6571, 0.8203, 0.6554], ["O", 0.5037, 0.5144, 0.6574], ["O", 0.499, 0.8535, 0.7159], ["O", 0.1738, 0.6973, 0.7566], ["Y", 0.4722, 0.1508, 0.6895], ["Hf", 0.5256, 0.7845, 0.8748], ["O", 0.6467, 0.7657, 0.8384], ["Hf", 0.4953, 0.6042, 0.8134], ["Hf", 0.7283, 0.4851, 0.9286], ["O", 0.0184, 0.3056, 0.8789], ["O", 0.0981, 0.0921, 0.7814], ["O", 0.5857, 0.345, 0.8979], ["Hf", 0.63, 0.3251, 0.8093], ["O", 0.9939, 0.0209, 0.9032], ["Y", 0.254, 0.7688, 0.93], ["O", 0.4918, 0.9975, 0.9639], ["O", 0.02, 0.9072, 0.7397], ["O", 0.7264, 0.108, 0.8524], ["O", 0.8221, 0.6573, 0.6575], ["Y", 0.2449, 0.7291, 0.7075], ["Y", 0.4051, 0.3393, 0.8668], ["O", 0.5184, 0.9998, 0.659], ["O", 0.8242, 0.1625, 0.9629], ["O", 0.1868, 0.5442, 0.9116], ["Y", 0.3214, 0.3837, 0.6922], ["O", 0.7157, 0.9062, 0.9007], ["Hf", 0.6346, 0.9999, 0.9331], ["Hf", 0.579, 0.7604, 0.746], ["O", 0.9883, 0.9849, 0.6563], ["N", 0.2049, 0.4878, 0.712], ["Hf", 0.9298, 0.0419, 0.7434], ["O", 0.2058, 0.9096, 0.9008], ["Hf", 0.7764, 0.2586, 0.7481], ["Y", 0.7813, 0.0657, 0.8077], ["Y", 0.7915, 0.6439, 0.852], ["O", 0.7788, 0.6591, 0.9009], ["Y", 0.9794, 0.3547, 0.9306], ["Y", 0.8332, 0.8375, 0.9315], ["Hf", 0.2728, 0.7555, 0.801], ["O", 0.579, 0.5936, 0.7727], ["Y", 0.0886, 0.9241, 0.6907], ["N", 0.7575, 0.8585, 0.7122], ["Hf", 0.6778, 0.6766, 0.6864], ["N", 0.8088, 0.1375, 0.717], ["O", 0.8206, 0.6593, 0.9621], ["O", 0.666, 0.1738, 0.7895], ["O", 0.7986, 0.4318, 0.8419], ["O", 0.1527, 0.3293, 0.6567], ["O", 0.7696, 0.173, 0.9081], ["O", 0.1792, 0.8698, 0.9632], ["O", 0.9955, 0.471, 0.6583], ["O", 0.7501, 0.5843, 0.7188], ["Hf", 0.0069, 0.3121, 0.6938], ["O", 0.3237, 0.1712, 0.6584], ["O", 0.9706, 0.7936, 0.8261], ["O", 0.668, 0.3403, 0.9629], ["O", 0.007, 0.9985, 0.9629], ["O", 0.0813, 0.1809, 0.7125], ["O", 0.3458, 0.6633, 0.9619], ["O", 0.1865, 0.8309, 0.6578], ["O", 0.7528, 0.4575, 0.7731], ["O", 0.027, 0.7016, 0.7048], ["O", 0.584, 0.4841, 0.83], ["O", 0.2545, 0.9413, 0.8016], ["Hf", 0.6817, 0.9779, 0.6883], ["Y", 0.1216, 0.458, 0.7611], ["N", 0.436, 0.5782, 0.8881], ["O", 0.1269, 0.5539, 0.8097], ["O", 0.3149, 0.4428, 0.8308], ["Y", 0.2747, 0.0801, 0.7584], ["Hf", 0.8886, 0.0952, 0.8775], ["Hf", 0.3419, 0.4927, 0.9294], ["O", 0.1635, 0.3456, 0.961], ["O", 0.3916, 0.2728, 0.723], ["O", 0.243, 0.1102, 0.8531], ["N", 0.3624, 0.7676, 0.8436], ["Y", 0.3562, 0.9733, 0.8633], ["O", 0.2973, 0.2971, 0.9124], ["O", 0.2979, 0.9766, 0.7157], ["O", 0.4256, 0.7164, 0.7812], ["Y", 0.9509, 0.6716, 0.7508], ["Y", 0.184, 0.0684, 0.9268], ["Y", 0.1893, 0.5122, 0.8582], ["N", 0.9428, 0.4303, 0.7288], ["O", 0.8338, 0.1546, 0.6577], ["O", 0.6703, 0.8549, 0.9618]]}, "definitions": "The barrier for holes is the channel's valence edge less the insulator's, and that for electrons is the insulator's conduction edge less the channel's. By our own rule, the glass's valence edge passes over one filled level for every 20 anions, which in oxides usually puts it 0.2 to 0.7 eV under the highest, and with nitrogen can put it further. Its conduction edge passes over up to as many empty levels that are spread over fewer than ten atoms.", "run_times": ["r²SCAN and HSE06 on the channel's crystal (8 atoms): 8 s on 16 vCPUs (Intel Xeon).", "melt, quench and vibrations of the glass with PET-MAD, 6 runs (96 atoms): 2,187 to 2,296 s each on 4 vCPUs (AMD EPYC).", "r²SCAN relaxation of the glass in the DFT code, 6 runs (96 atoms): 299 to 790 s each on 16 vCPUs (AMD EPYC).", "levels of the glass in the DFT code, once with HSE06 and twice with dielectric-dependent PBE0, 6 runs (96 atoms): 404 to 632 s each on 16 vCPUs (AMD EPYC, Intel Xeon).", "melt and quench of the insulator on the channel with PET-MAD, 10 runs (270 atoms): 1,047 to 4,029 s each on 16 vCPUs (AMD EPYC).", "r²SCAN relaxation of the stack in the DFT code, 10 runs (366 atoms): 228 to 447 s each on 16 vCPUs (AMD EPYC, Intel Xeon)."]}